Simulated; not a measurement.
{"formula": "CaRhSbO6", "space_group": "P-31c", "property": "band gap", "method": {"name": "HSE06, without phonons or spin–orbit coupling", "program": "dft", "known_error": "In our one test on a magnet of a 4d or 5d metal HSE06's gap was about 2 eV wider than the measured one, and in 44 magnetic insulators of 3d metals it missed by 0.7 eV on average."}, "notes": ["The least direct gap is taken within one spin.", "HSE06's band edges were sought on its k-mesh, at points where the ground state's bands lie at or near their edges, and where its own levels pointed to a narrower gap. So a place that symmetry doesn't fix is usually taken from those bands, and is only rough.", "HSE06 with spin–orbit coupling isn't set up here for magnets.", "Spin–orbit coupling, which is left out, may change this gap.", "Coordinates of k are in the reciprocal axes of the conventional cell.", "The remaining notes are on the crystal's structure and ground state.", "Without a U, r²SCAN can turn an insulating oxide or halide with moments into a metal.", "The magnetic orders were compared without spin–orbit coupling, which is strong on Rh, and can change which is lowest.", "r²SCAN can give a metal moments that are too large, or that the real one lacks, and can choose the wrong order."], "caution": "Some of these results are doubtful; see the notes after them.", "structure": {"cell": {"a": 5.205, "c": 10.005}, "sites": [["Ca", "2b", 0, 0, 0], ["Rh", "2c", "1/3", "2/3", 0.25], ["Sb", "2d", "2/3", "1/3", 0.25], ["O", "12i", 0.0052, 0.3676, 0.1429]], "relaxed_in": "r²SCAN", "starting_structure": "a calculated one from the Alexandria database"}, "values": {"band_gap_eV": 0.97, "gap_type": "indirect", "valence_top_at": "near k = (0.65, −0.29, 0.08)", "conduction_bottom_at": "Γ", "least_direct_gap_eV": 1.23, "least_direct_gap_at": "near k = (0.4, 0, 0)", "band_gap_with_spin_orbit_eV": null}, "ground_state": {"method": "r²SCAN", "program": "dft", "energy_above_hull_meV_per_atom": 102, "band_gap_eV": 0.0, "band_gap_with_spin_orbit_eV": 0.0, "magnetic_order": "ferromagnetic", "kind_of_order_is_decided_in_this_method": false}, "notes_on_the_results": {"notes": ["Both edges belong to the minority spin.", "HSE06 can hold up moments and open a false gap in a compound of a 4d or 5d metal that is really a metal, as many ruthenates and molybdates are.", "The structure was relaxed as a metal's, since r²SCAN leaves it no gap.", "The remaining notes are on the crystal's structure and ground state.", "The magnetic order is undecided, since the lowest states are too close to rank with confidence.", "A distortion to a lower symmetry strains the crystal by up to 0.5% and shifts atoms by up to 0.02 Å, which is averaged out in the structure that is given."]}, "run_times": {"this_property": ["HSE06 single point with band energies, 2 runs (18 atoms, 75 k-points, bands at 12 k-points, spin-polarised): 1.8 to 2.0 min each on 16 vCPUs (AMD EPYC).", "PBEsol+U single point, 6 runs (18 atoms, 12 k-points, spin-polarised): 8 to 13 s each on 4 vCPUs (AMD EPYC), summing to 67 s.", "PBEsol+U search for the lowest filling of the orbitals (18 atoms, 12 k-points, spin-polarised, light settings): 2.1 min on 4 vCPUs (AMD EPYC).", "Together these used 73 vCPU-minutes."]}}